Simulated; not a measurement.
{"step": "RhCl(CO)2* → RhCl(CO)* + CO*", "covered_by": "Rh*, 32 in the cell, or 20.2 a nm²", "face": "MnP-type RhSi(011)", "about": "Part of a network of reactions for the thermal atomic layer deposition of RhSi on itself. The slab was cut from the crystal at rev-vdW-DF2's lattice (a = 5.570, b = 3.107, c = 6.393 Å), and is 7.0 Å thick, with its lowest 50% of atoms held and Si outermost. In rev-vdW-DF2 it had the lowest surface energy of 38 endings of 9 low-index faces that aren't polar, each in its smallest cell, at chemical potentials midway between those of the film's equilibria with its two neighbouring solids. In rev-vdW-DF2's tests of this slab with Cl, CO and an adatom, a finer k-mesh than the energies' moved an energy of adsorption by up to 0.02 eV (1.2%), and more held layers by 0.05 eV (3.8%), where the percentages are of those energies' mean size. The film is taken to be this form of the crystal, though it may grow in another, or be amorphous.", "method": "Plane-wave PAW DFT in our DFT code. rev-vdW-DF2 made the structures and vibrations, from starts that learned potentials proposed, and r²SCAN+rVV10, optB88-vdW and RPBE are single points on those structures. optB88-vdW is close kin to rev-vdW-DF2, so their agreement shows little. RPBE has no dispersion, so it binds large fragments too weakly, to the slab and to each other. A star marks what is adsorbed. Energies are electronic, with no zero-point energy unless they say so. PET-MAD ran with D3 dispersion. The slab is Rh48Si48, with its lowest 48 atoms held, in a cell of 1.58 nm² by 27.5 Å, with a dipole correction. Its k-mesh is 2×2 shifted for structures and 2×2 shifted for energies, which are extrapolated from a Gaussian smearing of 0.2 eV. Each energy had a search for lower electronic states. rev-vdW-DF2's also tested for a magnet, and the other methods have spin only where it found one. In a bond or a structure the slab's atoms are marked (s) and the layer's (l), and z is from the slab's highest atom under the layer alone. Atoms count as bonded within 1.22 times the sum of their covalent radii plus 0.1 Å, and hollows of different stacking aren't told apart. Wavenumbers are with the slab held still, so by the reduced mass the stretch of a bond to one of its atoms is too low, by up to about half where that atom is much the lighter. The layer is held still too, so the stretch of a heavy atom's bond to one of its light atoms can be several times too low. The layer serves as the surface. Its atoms stay near their places in the lowest arrangement found in which all touch the slab, and none of the slab's moves by over about 1.8 Å. Each energy is taken against that layer alone. Whatever the equation names is added to the whole layer. Whether such a layer would form, or last at a process's temperature, isn't tested here. Each reactant and product is at its lowest found, in a cell of its own with the whole layer.", "the_layer_alone_in_rev-vdW-DF2": {"copies_by_their_bonds": {"Rh to 4 Rh and 2 Si": 8, "Rh to 1 Rh and 2 Si": 8, "Rh to 1 Si": 8, "Rh to 1 Rh and 1 Si": 8}, "contacts_of_bonding_length_between_copies": {"Rh–Rh": 96}, "it_rebuilds_the_face": "It moves atoms of the slab by up to about 0.8 Å."}, "search": "The learned potential PET-MAD began 18 scans and 40 guesses with the bonds half made, and refined the lowest. DFT tried 3 of its lowest paths, and a lower one may exist. Moves between sites are taken to be faster than the step.", "known_errors": ["Against 15 barriers of small molecules on Ru, Rh, Ir and NiAl, derived from measurements (three are those of functionals that match molecular beams, one of them RPBE), the mean absolute error was 0.41 eV (46% of the mean size) in rev-vdW-DF2, 0.50 (55%) in r²SCAN+rVV10, 0.35 (39%) in optB88-vdW and 0.16 (18%) in RPBE. On average rev-vdW-DF2 put the 7 from the gas 0.56 eV (77%) too low, the 5 splittings on the surface 0.29 eV (31%) too low and the 3 recombinations 0.28 eV (22%) too high. In rev-vdW-DF2, 29 differences between them of over 0.2 eV (0.87 on average) were 58% off, and 86% had the right sign. So rev-vdW-DF2 missed our pass mark (0.2 eV and 25%, with differences under 50% off and 85% right in sign). RPBE met it. Trends between faces are barely tested. No measured case had a halogen, a precursor or a large ligand, or was on Mo or a silicide.", "In all 26 whole reactions that were checked against tabulated enthalpies (of metal halides, carbonyls and RuO₄), all four methods put the way from the gaseous precursor to the film too far uphill, by a mean 1.6 to 1.9 eV a molecule (47% to 57% of the mean size). Their spread doesn't show this error, and how it's shared among the steps is unknown.", "That check is of clean faces. Among spectators only two values were checked, water's binding among O on Ru and CO's barrier to burning among O on Rh (with 0.44 of a layer, against the measured 0.5), and the mean absolute error was 0.18 eV (20% of the mean size) in rev-vdW-DF2, 0.33 (37%) in r²SCAN+rVV10, 0.18 (21%) in optB88-vdW and 0.27 (30%) in RPBE. These are too few for a pass.", "A lower arrangement may exist. A fragment that is no step's reactant has seldom had such a start.", "Of 161 random states and tops on covered faces, a search twice as long from another seed found one lower by over 0.1 eV for 29 (18%), by 1.12 eV at most, and only a higher one for 25. It found one for 1 of the 2 that had none.", "In 14 random cases with no spin in the narrower cells, VASP's r²SCAN+rVV10 gave the saddles' heights over their two ends within 0.008 eV of this program's on average (1.0% of their mean size), and 0.04 eV at worst."], "outcome": "The top is a saddle that was converged on DFT's forces, with a negative curvature along its mode. DFT relaxations from its two sides gave the structures before and after it. Those could stop at 0.05 eV/Å, so either may be a shelf and no true minimum.", "top_above_the_reactants_eV": {"covered": {"rev-vdW-DF2": 0.16, "r²SCAN+rVV10": 0.18, "optB88-vdW": 0.16, "RPBE": 0.13, "range": "0.05 eV, 32% of their mean size (0.02 eV without RPBE)"}}, "top_above_the_free_molecule_eV": {"covered": {"rev-vdW-DF2": -4.67, "r²SCAN+rVV10": -5.19, "optB88-vdW": -4.71, "RPBE": -3.04, "range": "2.15 eV, 49% of their mean size (0.52 eV without RPBE)", "signs": "agree"}, "clean": {"rev-vdW-DF2": -3.01, "r²SCAN+rVV10": -3.28, "optB88-vdW": -3.05, "RPBE": -1.87}}, "rise_of_the_top_from_the_clean_face_eV": {"rev-vdW-DF2": -1.66, "r²SCAN+rVV10": -1.91, "optB88-vdW": -1.66, "RPBE": -1.17, "range": "0.74 eV, 46% of their mean size (0.25 eV without RPBE)", "signs": "agree"}, "rates": {"about": "By transition-state theory, at kT/h over the highest in free energy of the top and the two sides, with no tunnelling, diffusion or count of equivalent paths. Where two fragments meet, a constant is per site, and is to be multiplied by both coverages. The adsorbate's atoms vibrate harmonically on a rigid slab, with imaginary modes and those under 50 cm⁻¹ raised to that, which understates the entropy of what is loosely bound. They leave out the layer's own vibrations and the entropy of its arrangements. The products apart have no energy here, so no rise to them is counted.", "°C": [200, 300, 400], "forward": {"rev-vdW-DF2_zero_point_change_to_the_top_eV": -0.01, "rev-vdW-DF2_prefactor_over_the_top_at_300_°C_per_s": "5.2e+12", "log10_rate_constant_per_s": {"rev-vdW-DF2": [11.0, 11.3, 11.6], "r²SCAN+rVV10": [10.9, 11.2, 11.4], "optB88-vdW": [11.1, 11.4, 11.6], "RPBE": [11.4, 11.6, 11.8], "range": [0.5, 0.4, 0.4], "range_without_RPBE": [0.2, 0.2, 0.2]}}, "from_the_gas": {"about": "Of an ideal gas that is trapped at every collision, and then either leaves or takes this step, on 15 sites a nm².", "collisions_per_site_and_s_at_10_Pa": [5800.0, 5300.0, 4900.0], "log10_chance_per_collision": {"rev-vdW-DF2": [0.0, 0.0, 0.0], "r²SCAN+rVV10": [0.0, 0.0, 0.0], "optB88-vdW": [0.0, 0.0, 0.0], "RPBE": [0.0, 0.0, 0.0], "range": [0.0, 0.0, 0.0], "range_without_RPBE": [0.0, 0.0, 0.0]}}}, "in_rev-vdW-DF2": {"apart": {"RhCl(CO)2*": "Rh to 6 Rh; C to 2 Rh; C to 1 Rh; Cl to 2 Rh"}, "along_the_path": {"before": {"eV_against_the_top_on_the_structures_mesh": -0.16, "parting_Rh1–C4_Å": 2.02, "bonded": "Rh to 6 Rh; C to 2 Rh; C to 1 Rh; Cl to 2 Rh"}, "top": {"eV_against_the_top_on_the_structures_mesh": 0.0, "parting_Rh1–C4_Å": 2.52, "bonded": "Rh to 6 Rh; C to 2 Rh; C to 1 Rh; Cl to 2 Rh"}, "after": {"eV_against_the_top_on_the_structures_mesh": -0.14, "parting_Rh1–C4_Å": 3.58, "bonded": "Rh to 6 Rh; C to 2 Rh; C to 1 Rh; Cl to 2 Rh"}}, "at_the_top": {"bonds_to_the_slab_Å": {"Rh1–Rh(l)": [2.6, 2.69, 2.72, 2.75, 2.8, 2.82], "C2–Rh(l)": [2.06, 2.16], "C4–Rh(l)": [1.84], "Cl6–Rh(l)": [2.47, 2.47]}, "own_bonds_Å": {"Rh1–C2": 2.06, "C2–O3": 1.19, "Rh1–C4": 2.52, "C4–O5": 1.16, "Rh1–Cl6": 2.56}, "bader_charge_e": -0.72, "bader_charges_e": {"Rh1": 0.22, "C2": 0.71, "O3": -1.06, "C4": 0.9, "O5": -1.08, "Cl6": -0.41}, "work_function_eV": {"the_layer_alone": 5.11, "with_it": 5.52}, "wavenumbers_cm-1": "134i 45 95 100 113 124 126 137 177 185 217 301 327 356 376 436 1709 1923", "structure_Å": "Rh1 0.00 0.00 2.91; C2 0.98 -1.73 3.45; O3 1.16 -2.22 4.52; C4 1.55 1.56 4.13; O5 1.42 1.59 5.29; Cl6 -2.30 -0.05 4.04; Rh(l) 2.01 1.87 2.37; Rh(l) -0.44 2.16 1.31; Rh(l) 0.76 -0.07 0.27; Rh(l) 0.42 -2.47 1.61; Rh(l) -1.83 -0.14 1.07; Rh(l) 2.49 -0.77 2.24; Rh(l) -3.26 -1.76 2.54; Rh(l) -2.73 1.87 2.55"}}, "doubts": ["Some of these results are doubtful; see the notes after them."], "notes_on_the_results": {"doubts": ["RhCl(CO)2* moves distant atoms of the slab or the layer by up to 0.52 Å, so its energy may include a change of the face itself.", "In rev-vdW-DF2 1 of 5 starts of RhCl(CO)2* didn't stay as they were. The lowest of those became Rh(CO)2* + Cl*, 0.03 eV below the given state, which may be short-lived.", "On PET-MAD 19 of 112 starts of RhCl(CO)2* broke up, so it may split as it lands. Its state is only the lowest that stayed whole.", "The top moves distant atoms of the slab or the layer by up to 0.41 Å, so its energy may include a change of the face itself."]}, "run_times": ["a search for a fragment's layers with the learned potential PET-MAD (132 atoms): 3,037 s on 16 vCPUs (AMD EPYC).", "anneals by molecular dynamics, and relaxations with a learned potential, and not DFT (128 atoms): 124 s on one shared H100.", "relaxations with a learned potential, and not DFT (128 atoms): 2 s on one shared H100.", "rev-vdW-DF2 relaxation of a slab in our DFT code, 5 runs (128 atoms): 249 to 654 s each on 16 vCPUs (AMD EPYC).", "rev-vdW-DF2 single point on a slab in our DFT code, with a search for lower electronic states, 4 runs (128 to 134 atoms): 83 to 717 s each on 16 vCPUs (AMD EPYC, Intel Xeon).", "a search for a fragment's poses with the learned potential PET-MAD (134 atoms): 1,797 s on 16 vCPUs (AMD EPYC).", "a search for a step's saddles with the learned potential PET-MAD (134 atoms): 1,200 s on 16 vCPUs (AMD EPYC).", "rev-vdW-DF2 search for a saddle and its ends in our DFT code, with the learned potential PET-MAD choosing the steps (134 atoms): 4,232 s on 16 vCPUs (Intel Xeon).", "r²SCAN+rVV10 single point on a slab in our DFT code, with a search for lower electronic states, 2 runs (128 to 134 atoms): 228 to 272 s each on 16 vCPUs (AMD EPYC).", "optB88-vdW single point on a slab in our DFT code, with a search for lower electronic states, 2 runs (128 to 134 atoms): 60 to 67 s each on 16 vCPUs (AMD EPYC, Intel Xeon).", "RPBE single point on a slab in our DFT code, with a search for lower electronic states, 2 runs (128 to 134 atoms): 65 to 113 s each on 16 vCPUs (Intel Xeon).", "rev-vdW-DF2 force constants of an adsorbate by finite differences in our DFT code (134 atoms): 1,570 s on 16 vCPUs (Intel Xeon)."]}